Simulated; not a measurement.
{"formula": "BaCoAl4Si2", "space_group": "P4/mmm", "property": "plasma frequency and Fermi velocity", "method": {"name": "r²SCAN", "program": "The DFT code and BoltzTraP2 26.3.1", "known_error": "In our tests on 28 metals, its plasma frequencies missed the measured ones by 13% in the median and were mostly too high, most of all in the magnets Fe and FeSn, at 1.7 and 2.6 times the measured."}, "notes": ["BoltzTraP2 interpolated the bands from 354 irreducible k-points. The sums over the Fermi surface are at 300 K, without spin–orbit coupling. The plasma frequency is Drude's, unscreened. All electrons are taken to have one mean free path λ, which isn't calculated. Correlations that make electrons heavier are left out.", "The remaining notes are on the crystal's structure and ground state.", "r²SCAN puts the magnetic metals Cr, Fe and Co too low in energy beside many of their compounds, so one that has been made can seem unstable, most of all where that element is among its competing phases."], "values": {"plasma_frequency_eV": 3.38, "rms_fermi_velocity_1e5_m_per_s": 5.27, "resistivity_times_mean_free_path_1e-16_ohm_m2": 25.1, "lowest_plasma_frequency_eV": 3.23, "highest_plasma_frequency_eV": 3.46, "resistivity_times_mean_free_path_along_best_axis_1e-16_ohm_m2": 23.8, "resistivity_times_mean_free_path_along_worst_axis_1e-16_ohm_m2": 28.1}, "structure": {"cell": {"a": 4.208, "c": 8.272}, "sites": [["Ba", "1a", 0, 0, 0], ["Co", "1b", 0, 0, 0.5], ["Al", "4i", 0, 0.5, 0.3426], ["Si", "2h", 0.5, 0.5, 0.151]], "relaxed_in": "r²SCAN", "starting_structure": "a calculated one, made by putting other elements into a structure from the Materials Project or the Crystallography Open Database and relaxing it with the learned potential PET-OMat"}, "ground_state": {"method": "r²SCAN", "program": "dft", "energy_above_hull_meV_per_atom": 63, "magnetic_order": "none"}, "notes_on_the_results": {"notes": ["The plasma frequency is 3.46 eV in the ab plane and 3.23 along c, with a root mean square of 3.38. On their own k-mesh, these sums have 0.29 states per eV and atom at the Fermi level.", "The resistivity times λ is 23.8 × 10⁻¹⁶ Ω m² in the ab plane and 28.1 along c, with a harmonic mean of 25.1."]}, "run_times": {"this_property": ["r²SCAN single point with band energies, 2 runs (8 atoms, 294 k-points): 16 s (bands at 60 k-points) and 18 s (bands at 147 k-points) on 4 vCPUs (Intel Xeon).", "r²SCAN single point with band energies, 3 runs (8 atoms, 294 k-points): from 7 s to 9 s (both of those: bands at 320 k-points) on 16 vCPUs (Intel Xeon), summing to 24 s.", "BoltzTraP2, band interpolation and Boltzmann transport, 3 runs (8 atoms, 4 bands): from 3 s (60 irreducible k-points) to 5 s (354 irreducible k-points) on 4 vCPUs (AMD EPYC), summing to 12 s.", "Together these used 9.5 vCPU-minutes."]}}